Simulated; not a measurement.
{"formula": "Pd2PtCd", "space_group": "Cmmm", "property": "optical response and colour of a metal", "method": {"name": "r²SCAN", "program": "dft", "known_error": "In our tests on 21 metals, its reflectance near 633 nm missed the measured one by 4 percentage points in the median, but by 19 to 28 in copper, TiN and AuAl₂, and in an earlier test by 38 in VN."}, "notes": ["The spectrum is that of independent particles, without local fields or spin–orbit coupling. The free electrons' damping isn't calculated, but taken as 0.1 eV. The transitions between bands are smeared by 0.1 eV, and their lifetimes, which would smooth peaks and dips, are left out.", "A reflectance is a flat surface's at normal incidence, and the colour is that of its mirror reflection in daylight. They and ε are means over polarisations. The film is free-standing and has that mean ε, and the sunlight is AM1.5G. The sphere is far smaller than the wavelength, and a value for a range is a mean over photon energy.", "The lowest plasmon is taken as the first energy at which ε₁ rises through zero with an ε₂ under 2, or under 5 if that zero is sharp."], "values": {"unscreened_plasma_energy_of_free_electrons_eV": 6.09, "least_unscreened_plasma_energy_over_polarisations_eV": 5.21, "polarisation_of_plasmon_and_onset": "along c", "lowest_plasmon_eV": null, "interband_onset_eV": null, "reflectance_percent": {"450 nm": 58, "550 nm": 64, "633 nm": 67, "650 nm": 68}, "permittivity_at_633_nm": {"ε1": -11, "ε2": 17}, "interband_ε2": {"0.5 eV": 77, "0.75 eV": 49, "1 eV": 32, "1.25 eV": 25, "1.5 eV": 23, "2 eV": 16, "3 eV": 9.3, "5 eV": 5.1}, "plasmonic_quality_−ε1/ε2_at_633_nm": 0.66, "colour_CIELAB": {"L*": 84, "a*": 0, "b*": 5, "C*": 5}, "sunlight_absorbed_by_an_opaque_piece_percent": 30, "daylight_through_a_10_nm_film_percent": 27, "width_of_hyperbolic_range_eV": 0.0, "absorption_of_a_small_sphere_in_water_um2_per_um3": {"400 to 700 nm": 20, "700 to 1350 nm": 3.9}, "mean_interband_ε2_from_800_to_2500_nm": 38}, "structure": {"cell": {"a": 5.853, "b": 7.571, "c": 2.859}, "sites": [["Pd", "4e", 0.25, 0.25, 0], ["Pt", "2c", 0.5, 0, 0.5], ["Cd", "2d", 0, 0, 0.5]], "relaxed_in": "r²SCAN", "starting_structure": "a calculated one from the Alexandria database"}, "ground_state": {"method": "r²SCAN", "program": "dft", "energy_above_hull_meV_per_atom": 7, "magnetic_order": "none"}, "notes_on_the_results": {"notes": ["The free electrons' plasma energy is 6.09 eV (5.2 along a, 5.9 along b and 7.0 along c). The plasmon is given for light polarised along c, where the crystal conducts best. That polarisation's ε₁ first rises through zero at 4.90 eV, but with an ε₂ of 4.7 that is too damped to count as a plasmon. With such a loss a zero counts only if its width is under a fifth of its energy, and this one's width is 3.06 eV. That polarisation has no plasmon up to 24 eV.", "For light polarised along c, the ε₂ of the transitions between bands is already over 1 at 0.3 eV, the lowest energy that is looked at, so no onset is given.", "At 633 nm, depending on the polarisation, it reflects 66% along a, 65% along b and 69% along c, a contrast of 4 points.", "The absorption of a small sphere of it in water has no strong, clear peak between 0.5 and 5 eV, but rises to 78 μm² per μm³ by 5 eV. The sphere's plasmon needs ε₁ near −3.5 and a small ε₂.", "From 6.75 eV to 7.49 eV, ε₁ is negative for one polarisation and positive for another, and that is the widest of several such stretches. But to count as hyperbolic it has to be larger in size than ε₂ in both, and no such range is 0.05 eV wide. Within that stretch it comes nearest at 7.30 eV, where ε is −0.19 + 3.2i along a, 0.19 + 3.4i along b and 0.15 + 3.3i along c."]}, "run_times": {"this_property": ["r²SCAN single point with independent-particle optics (4 atoms, 1,024 k-points, 74 bands, k·p interpolation between the k-points): 35 s on 4 vCPUs (AMD EPYC)."]}}